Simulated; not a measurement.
{"step": "Ta(NH3)Cp(CO)3* → Ta(NH2)Cp(CO)3* + H*", "abbreviations": {"Cp": "cyclopentadienyl, C5H5"}, "face": "ε-TaN(10-11)", "about": "Part of a network of reactions for the thermal atomic layer deposition of TaN on itself. The slab was cut from the crystal at rev-vdW-DF2's lattice (a = 5.210, c = 2.913 Å), and is 9.2 Å thick, with its lowest 58% of atoms held and N outermost. In rev-vdW-DF2 it had the lowest surface energy of 12 endings with the film's own formula, of 4 low-index faces that aren't polar, each in its smallest cell. In rev-vdW-DF2's tests of this slab with Cl, CO and an adatom, a finer k-mesh than the energies' moved an energy of adsorption by up to 0.02 eV (0.7%), a wider cell (where the site was the same) by 0.006 eV (0.3%), and more held layers by 0.03 eV (1.1%), where the percentages are of those energies' mean size. Vibrations are taken on a rigid slab, so by the reduced mass the stretch of a bond to one of its N, other than H's, can be a quarter or more too low. The film is taken to be this form of the crystal, though it may grow in another, or be amorphous.", "method": "Plane-wave PAW DFT in our DFT code. rev-vdW-DF2 made the structures and vibrations, from starts that learned potentials proposed, and r²SCAN+rVV10, optB88-vdW and RPBE are single points on those structures. optB88-vdW is close kin to rev-vdW-DF2, so their agreement shows little, and RPBE has no dispersion, so it binds large fragments too weakly. A star marks what is adsorbed. Each fragment is alone in its cell on a clean face, where a film that grows is crowded and rough. Energies are electronic, with no zero-point energy unless they say so. The slab is Ta84N84, with its lowest 98 atoms held, in a cell of 1.96 nm² by 27.5 Å, with a dipole correction. Its k-mesh is 2×2 shifted for structures and 2×2 shifted for energies, which are extrapolated from a Gaussian smearing of 0.2 eV. Each energy had a search for lower electronic states. rev-vdW-DF2's also tested for a magnet, and the other methods have spin only where it found one. Wavenumbers are with the slab held still, so by the reduced mass the stretch of a bond to one of its atoms is too low, by up to about half where that atom is much the lighter. Reactants and products are each at their lowest found, and apart, from runs that aren't among those timed here. Atoms count as bonded within 1.22 times the sum of their covalent radii plus 0.1 Å, and hollows of different stacking aren't told apart.", "search": "The learned potential PET-MAD began 18 scans and 40 guesses with the bonds half made, and refined the lowest, which it also tried at 24 other places. Another learned potential climbed from 32 copies of the lowest tops. A second search began from a low pose of Ta(NH3)Cp(CO)3* that DFT had relaxed, and DFT also tried pulling that apart. DFT tried 2 of the lowest paths, and a lower one may exist. Moves between sites and conformers are taken to be faster than the step. One calculator jumped between all these structures, which is the likely cause of any warning on its trajectory's energy.", "known_errors": ["Against 15 barriers of small molecules on Ru, Rh, Ir and NiAl, derived from measurements (three are those of functionals that match molecular beams, one of them RPBE), the mean absolute error was 0.41 eV (46% of the mean size) in rev-vdW-DF2, 0.50 (55%) in r²SCAN+rVV10, 0.35 (39%) in optB88-vdW and 0.16 (18%) in RPBE. On average rev-vdW-DF2 put the 7 from the gas 0.56 eV (77%) too low, the 5 splittings on the surface 0.29 eV (31%) too low and the 3 recombinations 0.28 eV (22%) too high. In rev-vdW-DF2, 29 differences between them of over 0.2 eV (0.87 on average) were 58% off, and 86% had the right sign. So rev-vdW-DF2 missed our pass mark (0.2 eV and 25%, with differences under 50% off and 85% right in sign). RPBE met it. Trends between faces are barely tested. No measured case had a halogen, a precursor or a large ligand, or was on Mo or a silicide.", "In all 26 whole reactions that were checked against tabulated enthalpies (of metal halides, carbonyls and RuO₄), all four methods put the way from the gaseous precursor to the film too far uphill, by a mean 1.6 to 1.9 eV a molecule (47% to 57% of the mean size). Their spread doesn't show this error, and how it's shared among the steps is unknown.", "A random 162 steps were searched again on PET-MAD alone, about three times as hard and from another seed. In rev-vdW-DF2 its top was over 0.1 eV lower (about 14% of a typical barrier) in 24, and that much higher in 11. Only 10 of the lower ones were converged saddles that lead to the products, and those were at most 0.5 eV lower.", "As a test of the program alone, VASP made r²SCAN+rVV10 single points on the same structures for 1099 steps of smaller fragments without spin. Its barriers differed from our DFT code's by a mean 0.004 eV (0.6% of their mean size), and by at most 0.03."], "outcome": "The top is a saddle that was converged on DFT's forces, with a negative curvature along its mode. DFT relaxations from its two sides gave the structures before and after it. Those could stop at 0.05 eV/Å, so either may be a shelf and no true minimum.", "top_above_the_reactants_eV": {"rev-vdW-DF2": 1.66, "r²SCAN+rVV10": 1.78, "optB88-vdW": 1.45, "RPBE": 0.91, "range": "0.87 eV, 60% of their mean size (0.33 eV without RPBE)"}, "reaction_energy_eV": {"rev-vdW-DF2": -0.99, "r²SCAN+rVV10": -1.06, "optB88-vdW": -1.15, "RPBE": -1.34, "range": "0.35 eV, 31% of their mean size (0.16 eV without RPBE)", "signs": "agree"}, "rates": {"about": "By transition-state theory, at kT/h over the highest in free energy of the top and the two sides, with no tunnelling, diffusion or count of equivalent paths. Where two fragments meet, a constant is per site, and is to be multiplied by both coverages. The adsorbate's atoms vibrate harmonically on a rigid slab, with imaginary modes and those under 50 cm⁻¹ raised to that, which understates the entropy of what is loosely bound.", "°C": [200, 300, 400], "forward": {"rev-vdW-DF2_zero_point_change_to_the_top_eV": -0.2, "rev-vdW-DF2_prefactor_over_the_top_at_300_°C_per_s": "3.0e+14", "log10_rate_constant_per_s": {"rev-vdW-DF2": [-1.2, 1.6, 3.6], "r²SCAN+rVV10": [-2.5, 0.5, 2.7], "optB88-vdW": [1.0, 3.4, 5.2], "RPBE": [6.8, 8.2, 9.2], "range": [9.3, 7.7, 6.5], "range_without_RPBE": [3.5, 2.9, 2.5]}}, "backward": {"rev-vdW-DF2_zero_point_change_to_the_top_eV": -0.16, "rev-vdW-DF2_prefactor_over_the_top_at_300_°C_per_s": "2.3e+14", "log10_rate_constant_per_s": {"rev-vdW-DF2": [-12.2, -7.4, -4.1], "r²SCAN+rVV10": [-14.3, -9.2, -5.6], "optB88-vdW": [-11.7, -7.0, -3.7], "RPBE": [-7.9, -3.9, -1.1], "range": [6.4, 5.3, 4.5], "range_without_RPBE": [2.6, 2.2, 1.9]}}}, "in_rev-vdW-DF2": {"apart": {"Ta(NH3)Cp(CO)3*": "Ta to 2 N and 4 Ta; C to 2 Ta (×4); C to 1 N and 2 Ta; C to 1 Ta (×2); O to 2 Ta; O to 1 Ta (×2); C to 1 N and 1 Ta", "Ta(NH2)Cp(CO)3*": "Ta to 1 N and 3 Ta; C to 1 N and 1 Ta; O to 1 Ta (×2); C to 3 Ta (×2); O to 2 Ta; N to 1 Ta", "H*": "H to 2 Ta"}, "along_the_path": {"before": {"eV_against_the_top_on_the_structures_mesh": -0.73, "parting_N18–H21_Å": 1.03, "bonded": "Ta to 1 N and 3 Ta; C to 1 Ta; H to 1 Ta; C to 2 Ta; O to 1 Ta; C to 3 Ta; O to 2 Ta"}, "top": {"eV_against_the_top_on_the_structures_mesh": 0.0, "parting_N18–H21_Å": 1.55, "bonded": "Ta to 1 N and 3 Ta; C to 1 Ta; H to 1 Ta; C to 2 Ta; O to 1 Ta; C to 3 Ta; O to 2 Ta; H to 1 N"}, "after": {"eV_against_the_top_on_the_structures_mesh": -0.01, "parting_N18–H21_Å": 1.82, "bonded": "Ta to 1 N and 3 Ta; C to 1 Ta; H to 1 Ta; C to 2 Ta; O to 1 Ta; C to 3 Ta; O to 2 Ta; H to 1 N"}}, "at_the_top": {"bonds_to_the_slab_Å": {"Ta1–N(s)": [2.14], "Ta1–Ta(s)": [2.88, 2.95, 3.24], "C10–Ta(s)": [2.4], "H11–Ta(s)": [1.99], "C14–Ta(s)": [2.22, 2.24], "O15–Ta(s)": [2.06], "C16–Ta(s)": [2.21, 2.43, 2.46], "O17–Ta(s)": [2.19, 2.24], "H21–N(s)": [1.15]}, "own_bonds_Å": {"C2–C4": 1.4, "C4–C6": 1.41, "Ta1–C8": 2.48, "C6–C8": 1.41, "Ta1–C10": 2.43, "C2–C10": 1.45, "C8–C10": 1.47, "C10–H11": 1.2, "Ta1–C12": 2.09, "C12–O13": 1.15, "Ta1–C14": 2.18, "C14–O15": 1.34, "Ta1–C16": 2.35, "C16–O17": 1.42, "Ta1–N18": 2.1}, "bader_charge_e": -1.98, "bader_charges_e": {"Ta1": 1.99, "C2": -0.06, "C4": -0.05, "C6": -0.03, "C8": -0.2, "C10": -0.47, "C12": 0.82, "O13": -1.1, "C14": -0.3, "O15": -1.1, "C16": -0.44, "O17": -1.11, "N18": -1.2}, "work_function_eV": {"clean": 4.27, "with_it": 4.25}, "d_band_centre_of_the_bonded_atoms_when_clean_eV": 0.91, "largest_move_of_a_slab_atom_Å": 0.18, "wavenumbers_cm-1": "257i 45 51 86 90 99 135 143 163 191 200 225 270 276 290 306 343 349 375 411 416 441 476 490 500 538 560 564 603 624 663 699 710 732 749 797 810 832 870 881 956 1020 1036 1050 1088 1120 1141 1213 1263 1300 1349 1394 1398 1448 1501 1895 1971 3062 3107 3118 3130 3343 3448", "structure_Å": "Ta1 0.00 0.00 1.29; C2 2.96 -1.11 2.32; H3 3.52 -1.87 1.78; C4 2.70 -1.09 3.69; H5 3.00 -1.86 4.40; C6 2.01 0.10 4.00; H7 1.72 0.42 5.00; C8 1.78 0.83 2.81; H9 1.56 1.89 2.77; C10 2.39 0.08 1.70; H11 3.27 0.53 1.01; C12 -1.40 1.17 2.31; O13 -2.15 1.86 2.84; C14 -1.82 -1.02 0.68; O15 -2.93 -1.41 1.33; C16 0.04 2.18 0.41; O17 -0.09 3.57 0.65; N18 -0.04 -1.72 2.49; H19 0.66 -1.87 3.23; H20 -0.94 -2.09 2.80; H21 0.35 -2.52 1.21; Ta(s) -0.96 -1.87 -1.18; Ta(s) -1.52 1.29 -0.89; N(s) 0.12 -0.05 -0.85; Ta(s) 2.04 1.05 -0.46; Ta(s) -3.71 -0.83 -0.49; Ta(s) 1.09 3.67 -1.19; Ta(s) -1.65 4.66 -0.51; N(s) 0.55 -2.82 0.12"}}, "notes": ["Whatever has over nine atoms other than H is in a wider cell than the rest. Each energy is taken against its own cell's clean slab."], "run_times": ["a search for a fragment's poses with the learned potential PET-MAD (189 atoms): 1,525 s on 16 vCPUs (AMD EPYC).", "a search for a step's saddles with the learned potential PET-MAD, 2 runs (189 atoms): 2,510 to 3,171 s each on 16 vCPUs (Intel Xeon).", "rev-vdW-DF2 search for a saddle and its ends in our DFT code, with the learned potential PET-MAD choosing the steps, 2 runs (189 atoms): 9,088 to 12,495 s each on 16 vCPUs (AMD EPYC, Intel Xeon).", "rev-vdW-DF2 relaxation of a slab in our DFT code (168 atoms): 202 s on 16 vCPUs (Intel Xeon).", "a run of our DFT code that needed more memory, 3 runs (168 to 189 atoms): 312 to 815 s each on 16 vCPUs (AMD EPYC, Intel Xeon).", "rev-vdW-DF2 single point on a slab in our DFT code, with a search for lower electronic states, 2 runs (168 to 189 atoms): 890 to 2,278 s each on 32 vCPUs (AMD EPYC, Intel Xeon).", "r²SCAN+rVV10 single point on a slab in our DFT code, with a search for lower electronic states, 2 runs (168 to 189 atoms): 925 to 1,000 s each on 16 vCPUs (Intel Xeon).", "optB88-vdW single point on a slab in our DFT code, with a search for lower electronic states, 2 runs (168 to 189 atoms): 198 to 496 s each on 16 vCPUs (AMD EPYC, Intel Xeon).", "RPBE single point on a slab in our DFT code, with a search for lower electronic states, 2 runs (168 to 189 atoms): 431 to 583 s each on 16 vCPUs (Intel Xeon).", "rev-vdW-DF2 single point on a slab in our DFT code, with a search for lower electronic states (168 atoms): 192 s on 16 vCPUs (AMD EPYC).", "searches for saddles and their ends with a learned potential, and not DFT (189 atoms): 41 s on one shared H100.", "rev-vdW-DF2 relaxation of a held top in our DFT code, with the learned potential PET-MAD choosing the steps (189 atoms): 1,256 s on 16 vCPUs (Intel Xeon).", "rev-vdW-DF2 search for a saddle and its ends in our DFT code, with the learned potential PET-MAD choosing the steps (189 atoms): 39,153 s on 32 vCPUs (Intel Xeon).", "rev-vdW-DF2 force constants of an adsorbate by finite differences in our DFT code, 4 runs (189 atoms): 2,731 to 12,336 s each on 16 vCPUs (AMD EPYC, Intel Xeon)."]}